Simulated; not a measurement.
{"formula": "La6BO6N3", "space_group": "Cmcm", "property": "vacancy", "of": {"defect": "O vacancy", "site": ["O", "8f", 0, 0.1235, 0.6069], "charge": 0}, "method": {"name": "r²SCAN supercell, relaxed in a fixed cell", "program": "dft", "known_error": "In 25 pure metals the vacancy's energy was 0.3 eV from the measured one on average and up to 1.1 eV off, and O's in twelve oxides 0.8 eV and up to 1.9; no alloy or metallic compound was checked, and of magnetic compounds only two oxides, whose O vacancies were 0.3 and 0.9 eV too high."}, "notes": ["It is in a supercell of 96 atoms that repeats every 11.0 Å.", "In the compound the chemical potential of O is at most its element's, and wherever it is lower, the vacancy costs less by as much.", "This functional tends to spread electrons that may really be localised, with a distortion and a deep level, and no starting structure was made to localise a single one.", "Only the neutral defect was calculated, though in a crystal with a gap a charged one may cost less.", "An element's sites are numbered in the order in which the structure lists them.", "The remaining notes are on the crystal's structure and ground state.", "The gap in r²SCAN is typically 20 to 30% too narrow, by our tests."], "caution": "Some of these results are doubtful; see the notes after them.", "values": {"formation_energy_with_its_atom_put_in_its_element_eV": 5.66, "the_same_with_no_atom_moved_eV": 6.38, "element_as": "O₂ molecules", "change_of_net_moment_muB": null}, "structure": {"cell": {"a": 3.671, "b": 25.01, "c": 10.969}, "sites": [["La", "4c", 0, 0.0479, 0.25], ["La", "4c", 0, 0.8009, 0.25], ["La", "8f", 0, 0.1872, 0.0689], ["La", "8f", 0, 0.4322, 0.0659], ["B", "4c", 0, 0.6406, 0.25], ["O", "4a", 0, 0, 0], ["O", "4c", 0, 0.4873, 0.25], ["O", "8f", 0, 0.1235, 0.6069], ["O", "8f", 0, 0.2827, 0.0916], ["N", "4c", 0, 0.6993, 0.25], ["N", "8f", 0, 0.389, 0.6341]], "relaxed_in": "r²SCAN", "starting_structure": "a measured one from the Crystallography Open Database"}, "ground_state": {"method": "r²SCAN", "program": "dft", "energy_above_hull_meV_per_atom": 0, "magnetic_order": "none"}, "notes_on_the_results": {"notes": ["Of the sites that DFT relaxed, the cheapest is O3.", "Relaxing moves the nearest atoms: 4 La by 0.10 Å outwards on average.", "It has no moment. A state with 1.0 μB lies 0.30 eV lower in this cell. It was set aside, since it lies higher once each has its estimated correction for band filling. That estimate is rough for such a vacancy, so its moment is unsure. The crystal's gap in r²SCAN is 1.37 eV, and the vacancy leaves 2.0 electrons in the conduction band or near it. Electrons or holes crowd the band of so small a cell, and an estimate of that, 0.59 eV, has been taken off the energy. Even so, the vacancy's energy can lie 0.5 eV from a lone one's.", "The vacancy is set against the supercell relaxed without it, which lies 0.02 eV under the undistorted crystal. A learned potential (PET-OMat) gave DFT its first guesses. It finds the crystal itself ready to distort, as DFT does, so it didn't look for other minima, and one may be lower. Also relaxed: O4, 0.15 eV higher, but 0.19 eV lower without our estimates for crowded bands (its largest move is O's 0.24 Å and its highest filled level lies about 1.6 eV above the valence band); O1, 0.47 eV higher (its largest move is La's 0.12 Å and its highest filled level lies about 1.6 eV above the valence band); O2, 0.59 eV higher (its largest move is La's 0.10 Å and its highest filled level lies about 1.5 eV above the valence band)."]}, "run_times": {"this_property": ["The learned potential PET-OMat, relaxations of a supercell with a vacancy (95 atoms, 4 defect positions): 1.7 min on 16 vCPUs (AMD EPYC).", "r²SCAN relaxation in a fixed cell, 9 runs (6 k-points): from 40 s (96 atoms, 5 steps) to 93 s (95 atoms, spin-polarised, 5 steps) on 16 vCPUs (AMD EPYC), summing to 10 min.", "r²SCAN single point, 16 runs: from 28 s (32 atoms, 48 k-points) to 2.1 min (95 atoms, 16 k-points, spin-polarised) on 16 vCPUs (AMD EPYC), summing to 15 min.", "r²SCAN single point (32 atoms, 18 k-points): 33 s on 4 vCPUs (AMD EPYC).", "Together these used 7.3 vCPU-hours.", "Its runs, timed or not, include those on the perfect crystal, but not any shared ones behind its element's energy."]}}